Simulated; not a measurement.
{"formula": "NbZnAl", "space_group": "Amm2", "property": "relaxed structure and formation energy", "method": {"name": "r²SCAN", "program": "dft", "known_error": "On alloys and other crystals with few anions or none in our tests, it missed measured formation enthalpies by 0.05 eV per atom and volumes by 1.5% on average. Its competing phases and elements may have used any of our builds. Put on one zero, their energies agreed within 0.13 meV per atom in nine of ten, but about one magnetic run in fifty ended in another state."}, "notes": ["A learned potential took the relaxation's first steps, and DFT finished it. No distortion of lower symmetry was looked for, except any that an order of spins or orbitals brings, so the crystal may be unstable against one.", "The hull is built from a list of measured and predicted phases of these elements, in the same method. Most of those were relaxed by a learned potential and then loosely by DFT, which in a few left the potential's cell as it was.", "In our tests the cohesive energies of 22 transition metals missed by 0.4 eV per atom on average, and a compound carries its elements' errors in proportion.", "The states at the Fermi level are averaged over about 0.1 eV.", "A label such as Nb1 counts that element's sites, in the structure's order.", "The formation energy is relative to bcc Nb, hcp Zn and fcc Al.", "The relaxed crystal is itself among the listed phases, one from the Materials Project."], "structure": {"cell": {"a": 8.313, "b": 5.064, "c": 8.649}, "sites": [["Nb", "4c", 0.1903, 0, 0], ["Nb", "4c", 0.3151, 0, 0.3281], ["Zn", "2a", 0, 0, 0.4916], ["Zn", "2b", 0.5, 0, 0.8297], ["Zn", "4d", 0, 0.2399, 0.2515], ["Al", "4c", 0.2422, 0, 0.6662], ["Al", "4e", 0.5, 0.2434, 0.0737]], "relaxed_in": "r²SCAN", "before_relaxation": {"source": "a calculated one from the Materials Project", "space_group": "Amm2", "cell": {"a": 8.313, "b": 5.074, "c": 8.669}, "sites": [["Nb", "4c", 0.191, 0, 0], ["Nb", "4c", 0.3147, 0, 0.3285], ["Zn", "2a", 0, 0, 0.4914], ["Zn", "2b", 0.5, 0, 0.8302], ["Zn", "4d", 0, 0.2401, 0.2511], ["Al", "4c", 0.2421, 0, 0.6663], ["Al", "4e", 0.5, 0.2435, 0.0743]]}}, "values": {"formation_energy_eV_per_atom": -0.396, "energy_above_hull_meV_per_atom": 8, "cohesive_energy_eV_per_atom": 4.23, "band_gap_eV": 0.0, "states_at_fermi_level_per_eV_per_atom": 0.22, "unenhanced_sommerfeld_coefficient_mJ_per_K2_per_mol_of_atoms": 0.52, "density_g_per_cm3": 6.76, "volume_Å3_per_atom": 15.17, "magnetic_order": "none", "dimensions_of_bonding": 3, "is_polar": true, "nearest_neighbours_Å": {"Zn–Zn": 2.41, "Zn–Al": 2.44, "Nb–Al": 2.92}, "neighbours": {"Nb1": "5 Al (3 at 2.92 and 2 at 2.94 Å), 7 Zn at 2.95 to 2.99 Å and 4 Nb (1 at 3.02, 2 at 3.11 and 1 at 3.16 Å)", "Nb2": "7 Al at 2.93 to 2.99 Å, 5 Zn (4 at 2.96 and 1 at 2.98 Å) and 4 Nb (1 at 3.02, 1 at 3.07 and 2 at 3.11 Å)", "Zn1 and Zn3": "4 Zn at 2.41 to 2.63 Å, 2 Al at 2.52 Å and 6 Nb at 2.95 to 2.99 Å [icosahedron]", "Zn2": "6 Al (2 at 2.44 and 4 at 2.57 Å) and 6 Nb (4 at 2.96 and 2 at 2.97 Å) [icosahedron]", "Al1": "4 Zn (3 at 2.52 and 1 at 2.57 Å), 2 Al at 2.63 Å and 6 Nb at 2.92 to 2.99 Å [icosahedron]", "Al2": "2 Zn at 2.44 and 2.57 Å, 4 Al (1 at 2.47, 1 at 2.60 and 2 at 2.63 Å) and 6 Nb (2 at 2.92, 2 at 2.93 and 2 at 2.95 Å) [icosahedron]"}, "lowest_mixture_of_other_formulas": [{"formula": "Nb2Zn3Al", "space_group": "R-3m", "share_of_atoms": 0.667, "formation_energy_eV_per_atom": -0.321, "structure_is_from": "Alexandria"}, {"formula": "NbAl3", "space_group": "I4/mmm", "share_of_atoms": 0.267, "formation_energy_eV_per_atom": -0.481, "structure_is_from": "the Materials Project"}, {"formula": "Nb2Al", "space_group": "P4_2/mnm", "share_of_atoms": 0.067, "formation_energy_eV_per_atom": -0.349, "structure_is_from": "the Materials Project"}], "energy_above_that_mixture_meV_per_atom": -30}, "notes_on_the_results": {"notes": ["The crystal lies 8 meV per atom above another structure of this formula, one from Alexandria in space group Imma. That structure has a formation energy of −0.404 eV per atom and 15.2 Å³ per atom, and is listed with 6 atoms in its primitive cell. On its own mesh of k-points, that structure's gap is zero in r²SCAN.", "No lower state came from starting with parallel spins.", "It has no gap, as the valence and conduction bands overlap, by at least 0.66 eV."]}, "run_times": {"relaxation_and_ground_state": ["The learned potential PET-MAD, first guess at the structure, which DFT may not use (12 atoms): 17 s on 4 vCPUs (Intel Xeon).", "r²SCAN single point, 5 runs (12 atoms): from 13 s (48 k-points, spin-polarised) to 84 s (500 k-points) on 4 vCPUs, summing to 2.9 min.", "r²SCAN relaxation, 2 runs (12 atoms): 20 s (240 k-points, 5 steps) and 32 s (500 k-points, 4 steps) on 4 vCPUs.", "r²SCAN single point with band energies, 2 runs (12 atoms, 256 k-points): 15 s (bands at 20 k-points) and 34 s (bands at 200 k-points) on 4 vCPUs.", "r²SCAN single point with band energies (12 atoms, 256 k-points, bands at 685 k-points): 4 s on one H100 GPU.", "r²SCAN single point with band energies (12 atoms, 256 k-points, bands at 10 k-points): 5 s on 16 vCPUs (AMD EPYC).", "Together these used 21 vCPU-minutes and 4 s of an H100."]}}